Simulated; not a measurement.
{"formula": "C13H8Br2ClNO", "space_group": "P-1", "property": "refractive index and optical absorption", "method": {"name": "r²SCAN+rVV10 by independent particles, moved to HSE06's gap, without excitons, local fields, phonons or spin–orbit coupling", "program": "dft", "known_error": "In our tests on three crystals of molecules or rare-gas atoms the refractive index was 6 to 9% too high, partly because their relaxed cells are denser than the measured ones."}, "notes": ["Local fields, which are strong in a molecule or a molecular ion, would lower the index most along its bonds, and can halve the birefringence, though they hardly changed a carbonate's.", "The onsets rest on HSE06's gap, which is too narrow in such crystals, and leave out excitons, which lower a real edge and so take back much of that error, or reverse it. In our two tests, that gap lay 0.3 and 0.4 eV above the measured edge of absorption.", "Coordinates of k are in the reciprocal axes of the conventional cell.", "The remaining notes are on the crystal's structure and ground state.", "In a crystal of molecules, the gap in r²SCAN+rVV10 was typically 35 to 45% narrower than by G₀W₀ in our tests."], "structure": {"cell": {"a": 7.776, "b": 8.374, "c": 10.878, "alpha": 86.63, "beta": 74.21, "gamma": 65.13}, "sites": [["C", "2i", 0.0132, 0.1038, 0.159], ["C", "2i", 0.0363, 0.6615, 0.6509], ["C", "2i", 0.0728, 0.1577, 0.356], ["C", "2i", 0.0959, 0.0409, 0.2594], ["C", "2i", 0.0928, 0.7157, 0.8461], ["C", "2i", 0.1182, 0.5969, 0.7517], ["C", "2i", 0.2748, 0.9467, 0.4694], ["C", "2i", 0.318, 0.0329, 0.6691], ["C", "2i", 0.3581, 0.9007, 0.5764], ["C", "2i", 0.4103, 0.9826, 0.7681], ["C", "2i", 0.4374, 0.3196, 0.3104], ["C", "2i", 0.4708, 0.1917, 0.2195], ["C", "2i", 0.4824, 0.725, 0.5873], ["H", "2i", 0.0324, 0.0113, 0.0856], ["H", "2i", 0.0542, 0.5709, 0.5763], ["H", "2i", 0.1773, 0.8999, 0.2613], ["H", "2i", 0.1527, 0.2023, 0.5818], ["H", "2i", 0.198, 0.4564, 0.7568], ["H", "2i", 0.3218, 0.8401, 0.3974], ["H", "2i", 0.4025, 0.2279, 0.1416], ["H", "2i", 0.514, 0.6257, 0.5148], ["O", "2i", 0.1997, 0.2001, 0.6616], ["N", "2i", 0.1529, 0.1067, 0.46], ["Br", "2i", 0.203, 0.632, 0.9857], ["Br", "2i", 0.3731, 0.1628, 0.8825], ["Cl", "2i", 0.2897, 0.5387, 0.2941]], "relaxed_in": "r²SCAN+rVV10", "starting_structure": "a measured one from the Crystallography Open Database"}, "values": {"refractive_index_at_long_wavelengths": 1.96, "electronic_permittivity": 3.92, "refractive_index_at_589_nm": 2.11, "refractive_index_at_589_nm_by_polarisation": {"at 36° from a": 1.63, "at 30° from b": 2.06, "at 33° from c": 2.64}, "birefringence_at_long_wavelengths": 0.735, "birefringence_at_589_nm": 1.02, "abbe_number": 5.5, "onset_of_direct_absorption_at_1_per_μm_eV": 2.97, "onset_above_band_gap_eV": 0.06, "onset_of_direct_absorption_at_10_per_μm_eV": 2.97, "direct_absorption_at_589_nm_per_μm": 0, "efficiency_of_an_ideal_solar_cell_0.5_μm_thick_by_direct_absorption_percent": 4.9}, "ground_state": {"method": "r²SCAN+rVV10", "program": "dft", "energy_above_hull_meV_per_atom": 295, "magnetic_order": "none"}, "notes_on_the_results": {"notes": ["Every transition is moved up by 0.65 eV, which makes the least direct gap 2.97 eV, as in HSE06. The band gap in HSE06 is 2.91 eV, and without phonons nothing is absorbed between the two.", "The transition across r²SCAN+rVV10's least direct gap, at a point near k = (0.1, −0.42, 0.23), is weak: its Kane energy 2|p|²/m is 0.46 eV, as a mean over polarisations. The first transition at that point whose mean Kane energy is 1 eV or more lies 1.14 eV higher. But absorption is strong just above that gap, so the transition across the least direct gap doesn't describe the edge.", "Some polarisation reaches 1 per μm at 2.97 eV, and at 3.30 eV all of them do, a spread of 0.33 eV. The first polarisation lies at 30° from c and the last at 48° from b, 67° apart.", "Up to 10 eV, the mean ε₂, smoothed by 0.1 eV, has 7 peaks, of which the lowest in energy and the most prominent are 6.4 at 3.0 eV, 3.3 at 3.5 eV, 3.1 at 5.2 eV and 3.2 at 6.2 eV.", "The mean indices, the absorption, its onsets and the efficiency are from n and k averaged over the three principal polarisations, whose permittivities are the eigenvalues of the complex tensor. The electronic permittivity is the mean of those eigenvalues in the static limit, and so needn't be the mean index squared.", "Sunlight (AM1.5G) offers 2.4 mA/cm² above the band gap of 2.91 eV, of which a film 500 nm thick on a mirror, with no reflection at its front, absorbs 2.0 by direct transitions. With only the radiative loss of a perfect absorber with that gap, a film's efficiency would be 4.9%."]}, "run_times": {"this_property": ["HSE06 single point with band energies (52 atoms, 18 k-points, bands at 10 k-points): 46 s on 32 vCPUs (Intel Xeon).", "r²SCAN+rVV10 single point with independent-particle optics (52 atoms, 32 k-points, 16-point k-mesh for the optics, 232 bands, k·p interpolation between the k-points): 62 s on 16 vCPUs (Intel Xeon).", "r²SCAN+rVV10 single point with independent-particle optics (52 atoms, 32 k-points, 1 k-point for the optics, 70 empty bands): 70 s on 16 vCPUs (Intel Xeon).", "Together these used 60 vCPU-minutes."]}}